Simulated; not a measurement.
{"material": "amorphous Mg₁O₀.₆₁N₀.₂₆ on InGaAs₂", "family": "amorphous insulators on silicon, germanium and other cubic channels", "design": {"channel": "InGaAs2", "host": "Mg", "guest": null, "share": 0.4, "nitrogen": 0.3}, "what": "one periodic stack of amorphous Mg₁O₀.₆₁N₀.₂₆ and InGaAs₂(001), with two interfaces", "formula": "Ga24In24Mg103As40N30O70", "method": "A stack is periodic, with two abrupt interfaces on InGaAs₂(001), and has no native oxide, interlayer, hydrogen or fixed charge. Both of the channel's faces end in Ga and In. The insulator has just enough extra anions to take the electrons of the faces' cut bonds. The channel is an unstrained, ordered cell of eight atoms, and not a random alloy. The insulator was melted and quenched between the faces by the learned potential PET-MAD, with every mass set to 25 u, under restraints that keep the channel whole, its back bonds free of anions, the anions apart and the film unpolarised. Then r²SCAN relaxed it for up to about eight steps at one k-point, with the channel's inner planes held, and lined up the two sides by the potentials at their atoms. The insulator's edges are medians over 6 cells of the glass alone, which PET-MAD quenched and r²SCAN relaxed. They are from PBE0 with 1/ε∞ of exact exchange, in one snapshot of PET-MAD's zero-point and 300 K vibrations. The channel's edges are HSE06's at r²SCAN's lattice, with the valence edge raised as spin–orbit coupling raises r²SCAN's. The code is our DFT code, but for the channel's lattice and spin–orbit shift and the glass's ε∞, which are VASP's.", "check_against_measurements": {"summary": "This method failed its check, against internal photoemission from one group on 12 channels and photoemission from seven groups on silicon. Between channels, a change in the insulator's conduction edge over the channel's valence edge was 0.68 eV off (root mean square), where 0.5 was allowed and predicting no change gives 0.70. A change of insulator was 0.69 eV off for electrons, against 0.64, and 0.87 for holes, against 0.92. Without silica, both were about twice as far off as predicting no change. Against internal photoemission, the conduction edges of insulators other than silica lay 0.5 eV too low on silicon, on average, and 0.5 eV too high on germanium. Barriers for holes were 0.7 eV too high on average, and Al₂O₃'s and HfO₂'s on silicon 0.9 to 2.3 eV too high. Nine of the alloy channels weren't compared, SiGe among them. The channel's gap, which the barrier for electrons subtracts, is unchecked, as are the density, the permittivity and the bonds.", "properties": {}}, "caveats": ["The potential feels no long-range field, and it sets where the ions near the interface end up, and so the interface's dipole. Melting eight pairs again in r²SCAN moved their mean barriers by up to 0.7 eV, and the standard errors leave that out.", "A stack has a gap if r²SCAN gives it over 0.3 eV at its one k-point. The others are averaged in, and the mean is unsound if they are the majority.", "By our own rule, a cell is partly crystallised if its cations' strongest Bragg peak is over half a perfect crystal's. Glassy ones have 0.15 to 0.4 of it, and some lie between.", "The hybrid's gaps of these glasses can miss those of real films by about 2 eV either way. Silica's is 9.9 eV against a measured 8.9 (Afanas'ev and Stesmans, 2000)."], "this_stack": {"electron_barrier_ev": 1.388, "hole_barrier_ev": 1.345, "r2scan_gap_at_one_k_point_ev": 0.996}, "mean_of_all_stacks": {"electron_barrier_ev": 1.502, "hole_barrier_ev": 1.232, "percent_with_a_gap": 80.0}, "partly_crystallised": false, "strongest_bragg_peak_of_the_cations": 0.153, "mean_atom_of_the_channel_faces": {"bonds_to_insulator_anions": 1.875, "bonds_to_insulator_cations": 1.188, "bonds_along_the_face": 0.0, "share_with_under_four_bonds": 0.062}, "largest_force_left_ev_angstrom": 0.028, "quench_ps": 13.8, "structure_from_learned_potential": {"lattice_angstrom": [[11.782, 0.0, 0.0], [0.0, 11.782, 0.0], [0.0, 0.0, 35.123]], "sites_fractional": [["Ga", 0.0319, 0.0162, 0.4218], ["In", 0.2407, 0.2157, 0.4185], ["Ga", 0.0025, 0.4658, 0.4287], ["In", 0.2791, 0.824, 0.4354], ["Ga", 0.5108, 0.0036, 0.4213], ["In", 0.7946, 0.2927, 0.4094], ["Ga", 0.5096, 0.5633, 0.4134], ["In", 0.7355, 0.7207, 0.4035], ["As", 0.1252, 0.3712, 0.3804], ["As", 0.4015, 0.128, 0.3755], ["As", 0.1224, 0.8733, 0.3813], ["As", 0.3696, 0.6609, 0.3774], ["As", 0.6097, 0.3801, 0.3778], ["As", 0.9003, 0.1284, 0.3771], ["As", 0.6208, 0.8836, 0.3753], ["As", 0.9125, 0.619, 0.38], ["Ga", 0.0073, 0.2548, 0.3344], ["In", 0.2533, 0.0008, 0.337], ["Ga", 0.0086, 0.7535, 0.3362], ["In", 0.2555, 0.507, 0.3367], ["Ga", 0.5051, 0.2528, 0.3334], ["In", 0.758, 0.0088, 0.3349], ["Ga", 0.5013, 0.7576, 0.3338], ["In", 0.7586, 0.5069, 0.3359], ["As", 0.1151, 0.125, 0.2935], ["As", 0.385, 0.375, 0.2935], ["As", 0.1151, 0.625, 0.2935], ["As", 0.385, 0.875, 0.2935], ["As", 0.6151, 0.125, 0.2935], ["As", 0.885, 0.375, 0.2935], ["As", 0.6151, 0.625, 0.2935], ["As", 0.885, 0.875, 0.2935], ["Ga", 0.0, 0.0, 0.2516], ["In", 0.25, 0.25, 0.2516], ["Ga", 0.0, 0.5, 0.2516], ["In", 0.25, 0.75, 0.2516], ["Ga", 0.5, 0.0, 0.2516], ["In", 0.75, 0.25, 0.2516], ["Ga", 0.5, 0.5, 0.2516], ["In", 0.75, 0.75, 0.2516], ["As", 0.1151, 0.375, 0.2097], ["As", 0.385, 0.125, 0.2097], ["As", 0.1151, 0.875, 0.2097], ["As", 0.385, 0.625, 0.2097], ["As", 0.6151, 0.375, 0.2097], ["As", 0.885, 0.125, 0.2097], ["As", 0.6151, 0.875, 0.2097], ["As", 0.885, 0.625, 0.2097], ["Ga", 0.0, 0.25, 0.1677], ["In", 0.25, 0.0, 0.1677], ["Ga", 0.0, 0.75, 0.1677], ["In", 0.25, 0.5, 0.1677], ["Ga", 0.5, 0.25, 0.1677], ["In", 0.75, 0.0, 0.1677], ["Ga", 0.5, 0.75, 0.1677], ["In", 0.75, 0.5, 0.1677], ["As", 0.1151, 0.125, 0.1258], ["As", 0.385, 0.375, 0.1258], ["As", 0.1151, 0.625, 0.1258], ["As", 0.385, 0.875, 0.1258], ["As", 0.6151, 0.125, 0.1258], ["As", 0.885, 0.375, 0.1258], ["As", 0.6151, 0.625, 0.1258], ["As", 0.885, 0.875, 0.1258], ["Ga", 0.996, 0.0048, 0.084], ["In", 0.2496, 0.2482, 0.0836], ["Ga", 0.9973, 0.5025, 0.0801], ["In", 0.2462, 0.753, 0.0847], ["Ga", 0.4987, 0.0012, 0.0843], ["In", 0.7518, 0.2487, 0.0833], ["Ga", 0.5043, 0.493, 0.0849], ["In", 0.7573, 0.7428, 0.0821], ["As", 0.1131, 0.3628, 0.0362], ["As", 0.3783, 0.1178, 0.0406], ["As", 0.1116, 0.8819, 0.0426], ["As", 0.3721, 0.6109, 0.0461], ["As", 0.6199, 0.3723, 0.0417], ["As", 0.8796, 0.1224, 0.0381], ["As", 0.6095, 0.8713, 0.0433], ["As", 0.8913, 0.6258, 0.0332], ["Ga", 0.0077, 0.2301, 0.9916], ["In", 0.2066, 0.0322, 0.998], ["Ga", 0.0048, 0.7795, 0.9916], ["In", 0.293, 0.4399, 0.0015], ["Ga", 0.5092, 0.2325, 0.0004], ["In", 0.7799, 0.9461, 0.0033], ["Ga", 0.4907, 0.7339, 0.0054], ["In", 0.7104, 0.5344, 0.9977], ["O", 0.6773, 0.4429, 0.9467], ["N", 0.8971, 0.4205, 0.7882], ["Mg", 0.6488, 0.2921, 0.8499], ["Mg", 0.021, 0.669, 0.9133], ["Mg", 0.0052, 0.9291, 0.5646], ["Mg", 0.5163, 0.5531, 0.7166], ["N", 0.5401, 0.2011, 0.5454], ["N", 0.1176, 0.7726, 0.9511], ["Mg", 0.2459, 0.311, 0.6386], ["Mg", 0.2832, 0.4719, 0.9056], ["Mg", 0.7865, 0.8058, 0.9218], ["Mg", 0.6306, 0.5839, 0.5538], ["O", 0.2932, 0.0115, 0.9429], ["Mg", 0.1643, 0.2643, 0.8534], ["Mg", 0.291, 0.9723, 0.7756], ["Mg", 0.7979, 0.7907, 0.5458], ["O", 0.4605, 0.3877, 0.7095], ["Mg", 0.7044, 0.5427, 0.9005], ["Mg", 0.6474, 0.7355, 0.8484], ["O", 0.9372, 0.0056, 0.4635], ["Mg", 0.2955, 0.4249, 0.7203], ["N", 0.1479, 0.3786, 0.755], ["Mg", 0.6301, 0.0046, 0.7167], ["Mg", 0.0673, 0.8651, 0.6417], ["Mg", 0.7802, 0.3264, 0.9272], ["O", 0.0284, 0.0814, 0.5475], ["Mg", 0.4678, 0.3438, 0.7677], ["Mg", 0.2636, 0.9543, 0.5584], ["Mg", 0.1898, 0.597, 0.6582], ["O", 0.0016, 0.2873, 0.8724], ["N", 0.1581, 0.0833, 0.4461], ["Mg", 0.0383, 0.5176, 0.7704], ["Mg", 0.7933, 0.373, 0.607], ["Mg", 0.6741, 0.5605, 0.6245], ["N", 0.0353, 0.0389, 0.6563], ["O", 0.598, 0.0189, 0.604], ["Mg", 0.0492, 0.0192, 0.7733], ["O", 0.2402, 0.0964, 0.8673], ["Mg", 0.8361, 0.1012, 0.857], ["Mg", 0.1667, 0.4101, 0.5106], ["Mg", 0.929, 0.5963, 0.6561], ["O", 0.7557, 0.3976, 0.8763], ["O", 0.5707, 0.6645, 0.8904], ["O", 0.7415, 0.314, 0.7199], ["Mg", 0.6751, 0.134, 0.6394], ["Mg", 0.2592, 0.4786, 0.8], ["O", 0.8057, 0.489, 0.6485], ["Mg", 0.781, 0.47, 0.7046], ["Mg", 0.3086, 0.0648, 0.4776], ["Mg", 0.1792, 0.6446, 0.8554], ["O", 0.4276, 0.3512, 0.976], ["Mg", 0.1746, 0.8441, 0.715], ["O", 0.0909, 0.1742, 0.8072], ["O", 0.5755, 0.2605, 0.6481], ["Mg", 0.0443, 0.4351, 0.5855], ["Mg", 0.4639, 0.4796, 0.5017], ["Mg", 0.5892, 0.5635, 0.7975], ["Mg", 0.5378, 0.9332, 0.4976], ["O", 0.9663, 0.6963, 0.5374], ["Mg", 0.0175, 0.9547, 0.9387], ["Mg", 0.474, 0.9786, 0.6388], ["Mg", 0.4341, 0.389, 0.8502], ["N", 0.1189, 0.2888, 0.5997], ["O", 0.3, 0.6342, 0.6155], ["O", 0.2333, 0.8762, 0.6653], ["O", 0.3114, 0.3016, 0.8186], ["Mg", 0.6635, 0.067, 0.9282], ["O", 0.3805, 0.3784, 0.6123], ["O", 0.3324, 0.4093, 0.5262], ["O", 0.1564, 0.9259, 0.8103], ["Mg", 0.8009, 0.8047, 0.6233], ["Mg", 0.8757, 0.5552, 0.5398], ["O", 0.1438, 0.5363, 0.5491], ["O", 0.4608, 0.8121, 0.6349], ["Mg", 0.5684, 0.0886, 0.7919], ["Mg", 0.2705, 0.8495, 0.9272], ["O", 0.4736, 0.9862, 0.6935], ["Mg", 0.012, 0.2116, 0.6349], ["N", 0.2899, 0.1051, 0.5327], ["Mg", 0.2187, 0.1472, 0.9217], ["Mg", 0.6183, 0.1869, 0.4942], ["Mg", 0.7209, 0.4899, 0.4675], ["O", 0.1142, 0.5392, 0.8968], ["N", 0.8682, 0.4029, 0.4497], ["O", 0.3758, 0.5156, 0.7622], ["O", 0.3781, 0.2244, 0.4626], ["N", 0.6403, 0.4344, 0.5825], ["Mg", 0.4792, 0.2752, 0.9224], ["Mg", 0.0643, 0.4149, 0.7013], ["Mg", 0.7821, 0.0141, 0.4815], ["Mg", 0.8123, 0.5734, 0.7772], ["N", 0.4107, 0.9313, 0.4546], ["Mg", 0.9135, 0.3205, 0.4996], ["O", 0.6706, 0.5434, 0.7457], ["Mg", 0.4487, 0.9859, 0.9643], ["Mg", 0.9403, 0.8856, 0.8562], ["Mg", 0.8522, 0.2025, 0.7023], ["O", 0.7879, 0.8213, 0.8527], ["Mg", 0.5224, 0.307, 0.5916], ["Mg", 0.0923, 0.6776, 0.58], ["Mg", 0.4982, 0.5025, 0.9501], ["N", 0.5377, 0.1404, 0.9574], ["O", 0.0244, 0.7368, 0.8546], ["N", 0.8883, 0.3896, 0.5547], ["Mg", 0.9266, 0.9823, 0.7026], ["N", 0.5862, 0.6426, 0.9757], ["Mg", 0.6919, 0.3292, 0.5397], ["Mg", 0.8787, 0.3563, 0.8424], ["O", 0.7325, 0.6108, 0.8244], ["N", 0.6943, 0.7086, 0.5903], ["O", 0.9421, 0.1231, 0.7435], ["N", 0.6367, 0.6181, 0.4381], ["O", 0.4012, 0.6693, 0.7013], ["N", 0.7703, 0.0527, 0.6811], ["O", 0.8351, 0.1945, 0.612], ["Mg", 0.8078, 0.0723, 0.7787], ["O", 0.9129, 0.7115, 0.7763], ["O", 0.7816, 0.1647, 0.9073], ["O", 0.9245, 0.7687, 0.6627], ["O", 0.027, 0.8852, 0.7352], ["O", 0.6985, 0.8609, 0.5026], ["Mg", 0.292, 0.6652, 0.7458], ["O", 0.8465, 0.6498, 0.9062], ["Mg", 0.1135, 0.1525, 0.702], ["O", 0.5073, 0.6308, 0.5182], ["Mg", 0.5484, 0.7627, 0.9348], ["O", 0.2176, 0.0891, 0.7441], ["O", 0.4109, 0.4816, 0.4472], ["Mg", 0.059, 0.3887, 0.913], ["O", 0.073, 0.2735, 0.5063], ["Mg", 0.0499, 0.1078, 0.4925], ["N", 0.6692, 0.948, 0.7711], ["N", 0.2517, 0.7095, 0.4808], ["O", 0.9433, 0.5445, 0.7119], ["Mg", 0.8687, 0.6669, 0.8506], ["O", 0.1114, 0.5114, 0.4653], ["N", 0.8887, 0.8651, 0.9656], ["Mg", 0.5145, 0.8659, 0.7901], ["Mg", 0.8744, 0.0334, 0.63], ["Mg", 0.0936, 0.0511, 0.8459], ["O", 0.5169, 0.715, 0.8136], ["N", 0.9759, 0.0206, 0.8865], ["Mg", 0.9573, 0.1727, 0.9151], ["Mg", 0.9781, 0.7186, 0.7205], ["Mg", 0.3771, 0.1188, 0.7123], ["Mg", 0.4837, 0.402, 0.6546], ["Mg", 0.2184, 0.0388, 0.6431], ["O", 0.1576, 0.6245, 0.7951], ["O", 0.617, 0.0556, 0.4596], ["Mg", 0.2971, 0.8125, 0.6159], ["Mg", 0.2984, 0.4891, 0.5789], ["Mg", 0.5861, 0.268, 0.7053], ["N", 0.4207, 0.9972, 0.8134], ["N", 0.0833, 0.1171, 0.9615], ["Mg", 0.4845, 0.3317, 0.4422], ["O", 0.3139, 0.8367, 0.7459], ["O", 0.1459, 0.6789, 0.709], ["N", 0.8409, 0.928, 0.5838], ["Mg", 0.3845, 0.1451, 0.8427], ["O", 0.7433, 0.5962, 0.5111], ["O", 0.9967, 0.2741, 0.6857], ["O", 0.2618, 0.1752, 0.6732], ["Mg", 0.9969, 0.2785, 0.7745], ["O", 0.3193, 0.5361, 0.8504], ["O", 0.6478, 0.9008, 0.93], ["Mg", 0.2659, 0.5677, 0.4491], ["O", 0.313, 0.5481, 0.9548], ["Mg", 0.3817, 0.2464, 0.5213], ["O", 0.5035, 0.2296, 0.8676], ["Mg", 0.6362, 0.705, 0.4886], ["O", 0.2954, 0.7802, 0.8748], ["Mg", 0.4484, 0.0616, 0.5653], ["O", 0.5638, 0.4001, 0.8104], ["O", 0.9146, 0.9706, 0.8072], ["Mg", 0.0668, 0.7726, 0.7983], ["O", 0.4523, 0.4295, 0.9028], ["O", 0.2145, 0.3126, 0.9061], ["Mg", 0.1045, 0.6474, 0.5042], ["N", 0.4451, 0.8842, 0.5448], ["N", 0.4015, 0.8097, 0.9659], ["O", 0.0528, 0.5735, 0.6222], ["N", 0.1433, 0.8446, 0.5865], ["O", 0.6029, 0.3676, 0.4832], ["Mg", 0.2653, 0.6913, 0.9759], ["Mg", 0.8015, 0.8469, 0.793], ["O", 0.5569, 0.5473, 0.6611], ["Mg", 0.3844, 0.7471, 0.5167], ["O", 0.2094, 0.4406, 0.6742], ["Mg", 0.7162, 0.0548, 0.5638], ["Mg", 0.3948, 0.8365, 0.6948], ["Mg", 0.7403, 0.3337, 0.7762], ["N", 0.5056, 0.1822, 0.7477], ["N", 0.7834, 0.1697, 0.5175], ["O", 0.9429, 0.313, 0.9496], ["Mg", 0.4224, 0.6696, 0.8601], ["N", 0.7543, 0.1969, 0.8147], ["Mg", 0.1553, 0.1895, 0.5549], ["O", 0.3407, 0.0082, 0.6077], ["Mg", 0.558, 0.8282, 0.5871], ["Mg", 0.9118, 0.2003, 0.5598], ["Mg", 0.2959, 0.9253, 0.8477], ["Mg", 0.44, 0.6522, 0.6473], ["Mg", 0.2212, 0.2304, 0.7766]]}, "structure_after_r2scan": {"lattice_angstrom": [[11.782, 0.0, 0.0], [0.0, 11.782, 0.0], [0.0, 0.0, 35.123]], "sites_fractional": [["Ga", 0.0261, 0.0157, 0.4222], ["In", 0.235, 0.2143, 0.4198], ["Ga", 0.9965, 0.4652, 0.4294], ["In", 0.2746, 0.823, 0.437], ["Ga", 0.5065, 0.0027, 0.4219], ["In", 0.7888, 0.29, 0.4119], ["Ga", 0.5058, 0.5603, 0.4138], ["In", 0.7321, 0.7193, 0.405], ["As", 0.1207, 0.3699, 0.3811], ["As", 0.3979, 0.129, 0.3762], ["As", 0.1188, 0.8716, 0.382], ["As", 0.3681, 0.6612, 0.3775], ["As", 0.6076, 0.3781, 0.3782], ["As", 0.8968, 0.1298, 0.3777], ["As", 0.618, 0.8822, 0.3759], ["As", 0.9102, 0.6197, 0.3808], ["Ga", 0.0053, 0.254, 0.3348], ["In", 0.2513, 0.9988, 0.3379], ["Ga", 0.0077, 0.753, 0.3363], ["In", 0.254, 0.5056, 0.3376], ["Ga", 0.5031, 0.2514, 0.3336], ["In", 0.7565, 0.0072, 0.3355], ["Ga", 0.5009, 0.7566, 0.3341], ["In", 0.7575, 0.5055, 0.3367], ["As", 0.1151, 0.125, 0.2935], ["As", 0.385, 0.375, 0.2935], ["As", 0.1151, 0.625, 0.2935], ["As", 0.385, 0.875, 0.2935], ["As", 0.6151, 0.125, 0.2935], ["As", 0.885, 0.375, 0.2935], ["As", 0.6151, 0.625, 0.2935], ["As", 0.885, 0.875, 0.2935], ["Ga", 0.0, 0.0, 0.2516], ["In", 0.25, 0.25, 0.2516], ["Ga", 0.0, 0.5, 0.2516], ["In", 0.25, 0.75, 0.2516], ["Ga", 0.5, 0.0, 0.2516], ["In", 0.75, 0.25, 0.2516], ["Ga", 0.5, 0.5, 0.2516], ["In", 0.75, 0.75, 0.2516], ["As", 0.1151, 0.375, 0.2097], ["As", 0.385, 0.125, 0.2097], ["As", 0.1151, 0.875, 0.2097], ["As", 0.385, 0.625, 0.2097], ["As", 0.6151, 0.375, 0.2097], ["As", 0.885, 0.125, 0.2097], ["As", 0.6151, 0.875, 0.2097], ["As", 0.885, 0.625, 0.2097], ["Ga", 0.0, 0.25, 0.1677], ["In", 0.25, 0.0, 0.1677], ["Ga", 0.0, 0.75, 0.1677], ["In", 0.25, 0.5, 0.1677], ["Ga", 0.5, 0.25, 0.1677], ["In", 0.75, 0.0, 0.1677], ["Ga", 0.5, 0.75, 0.1677], ["In", 0.75, 0.5, 0.1677], ["As", 0.1151, 0.125, 0.1258], ["As", 0.385, 0.375, 0.1258], ["As", 0.1151, 0.625, 0.1258], ["As", 0.385, 0.875, 0.1258], ["As", 0.6151, 0.125, 0.1258], ["As", 0.885, 0.375, 0.1258], ["As", 0.6151, 0.625, 0.1258], ["As", 0.885, 0.875, 0.1258], ["Ga", 0.991, 0.0067, 0.0829], ["In", 0.2461, 0.251, 0.0837], ["Ga", 0.9973, 0.5015, 0.0801], ["In", 0.244, 0.7549, 0.0852], ["Ga", 0.497, 0.0026, 0.0847], ["In", 0.753, 0.2472, 0.0825], ["Ga", 0.5044, 0.4932, 0.0851], ["In", 0.7574, 0.7436, 0.0821], ["As", 0.1065, 0.3616, 0.0365], ["As", 0.3748, 0.1177, 0.0417], ["As", 0.108, 0.8811, 0.0432], ["As", 0.3681, 0.6094, 0.0479], ["As", 0.6188, 0.3736, 0.0422], ["As", 0.8672, 0.1131, 0.036], ["As", 0.6046, 0.8688, 0.0449], ["As", 0.8912, 0.626, 0.0335], ["Ga", 0.9965, 0.2262, 0.9928], ["In", 0.1997, 0.0332, 0.9991], ["Ga", 0.0022, 0.7804, 0.9919], ["In", 0.2868, 0.4428, 0.0028], ["Ga", 0.5043, 0.2352, 0.002], ["In", 0.7573, 0.9338, 0.9962], ["Ga", 0.4845, 0.7343, 0.0077], ["In", 0.7082, 0.5372, 0.9983], ["O", 0.6729, 0.4451, 0.9479], ["N", 0.8912, 0.4212, 0.7894], ["Mg", 0.6404, 0.2924, 0.8502], ["Mg", 0.0156, 0.6705, 0.9144], ["Mg", 0.0007, 0.9296, 0.5656], ["Mg", 0.5122, 0.5527, 0.7168], ["N", 0.5295, 0.2012, 0.546], ["N", 0.1156, 0.7749, 0.9519], ["Mg", 0.2418, 0.3102, 0.6395], ["Mg", 0.2762, 0.4744, 0.9072], ["Mg", 0.7857, 0.8058, 0.9191], ["Mg", 0.623, 0.5813, 0.5549], ["O", 0.287, 0.0137, 0.9448], ["Mg", 0.1582, 0.2657, 0.8549], ["Mg", 0.2807, 0.9711, 0.7769], ["Mg", 0.7941, 0.7884, 0.5467], ["O", 0.4559, 0.391, 0.7098], ["Mg", 0.6992, 0.543, 0.9011], ["Mg", 0.6402, 0.7386, 0.8485], ["O", 0.9318, 0.0056, 0.4641], ["Mg", 0.29, 0.4224, 0.7211], ["N", 0.1422, 0.3777, 0.756], ["Mg", 0.6308, 0.9892, 0.7153], ["Mg", 0.0618, 0.8636, 0.6425], ["Mg", 0.7748, 0.3279, 0.9279], ["O", 0.0197, 0.082, 0.5483], ["Mg", 0.4594, 0.3511, 0.7692], ["Mg", 0.2596, 0.9502, 0.5588], ["Mg", 0.1842, 0.5954, 0.659], ["O", 0.9956, 0.2884, 0.8742], ["N", 0.1542, 0.0789, 0.4465], ["Mg", 0.0324, 0.5155, 0.7707], ["Mg", 0.7883, 0.3709, 0.6074], ["Mg", 0.6707, 0.5588, 0.6251], ["N", 0.0297, 0.0372, 0.6573], ["O", 0.5932, 0.0159, 0.6045], ["Mg", 0.0407, 0.0193, 0.7742], ["O", 0.2331, 0.0978, 0.8688], ["Mg", 0.8296, 0.1002, 0.8579], ["Mg", 0.161, 0.4098, 0.5112], ["Mg", 0.9238, 0.5935, 0.6571], ["O", 0.7485, 0.3974, 0.877], ["O", 0.5675, 0.6731, 0.8923], ["O", 0.7325, 0.3095, 0.7213], ["Mg", 0.67, 0.1319, 0.6398], ["Mg", 0.2519, 0.4781, 0.8014], ["O", 0.8011, 0.4854, 0.6496], ["Mg", 0.7742, 0.4658, 0.7054], ["Mg", 0.3035, 0.0617, 0.4782], ["Mg", 0.1722, 0.6444, 0.8563], ["O", 0.4222, 0.3542, 0.9783], ["Mg", 0.1695, 0.8427, 0.7163], ["O", 0.0838, 0.1751, 0.8084], ["O", 0.5675, 0.2555, 0.6498], ["Mg", 0.0397, 0.4332, 0.5863], ["Mg", 0.4594, 0.4754, 0.5022], ["Mg", 0.5827, 0.5641, 0.7984], ["Mg", 0.5313, 0.9299, 0.4984], ["O", 0.9586, 0.6929, 0.5387], ["Mg", 0.0119, 0.9551, 0.9394], ["Mg", 0.4681, 0.9798, 0.6397], ["Mg", 0.4263, 0.3908, 0.852], ["N", 0.1147, 0.2876, 0.6011], ["O", 0.2957, 0.6333, 0.6167], ["O", 0.2288, 0.8754, 0.6668], ["O", 0.3022, 0.3038, 0.821], ["Mg", 0.6538, 0.0741, 0.9285], ["O", 0.3754, 0.3787, 0.6134], ["O", 0.3262, 0.4078, 0.5268], ["O", 0.1471, 0.9252, 0.812], ["Mg", 0.7958, 0.8022, 0.6243], ["Mg", 0.8668, 0.5525, 0.5414], ["O", 0.139, 0.5354, 0.55], ["O", 0.456, 0.8125, 0.6365], ["Mg", 0.5501, 0.0826, 0.7894], ["Mg", 0.2669, 0.8523, 0.9285], ["O", 0.4699, 0.9859, 0.695], ["Mg", 0.0065, 0.2108, 0.6357], ["N", 0.2809, 0.102, 0.5332], ["Mg", 0.2109, 0.148, 0.923], ["Mg", 0.6103, 0.1836, 0.4954], ["Mg", 0.7153, 0.488, 0.468], ["O", 0.1084, 0.5402, 0.8987], ["N", 0.8631, 0.403, 0.4511], ["O", 0.369, 0.5135, 0.7636], ["O", 0.3708, 0.2232, 0.4634], ["N", 0.6347, 0.4314, 0.5838], ["Mg", 0.4694, 0.2781, 0.9241], ["Mg", 0.0592, 0.4119, 0.7021], ["Mg", 0.7761, 0.0141, 0.4819], ["Mg", 0.8063, 0.5735, 0.7777], ["N", 0.4067, 0.9303, 0.4553], ["Mg", 0.9095, 0.3208, 0.5007], ["O", 0.6641, 0.5407, 0.7466], ["Mg", 0.4396, 0.9915, 0.9673], ["Mg", 0.9361, 0.8864, 0.8565], ["Mg", 0.8441, 0.1994, 0.7027], ["O", 0.7818, 0.8228, 0.8566], ["Mg", 0.5145, 0.3044, 0.5922], ["Mg", 0.0862, 0.6765, 0.5808], ["Mg", 0.4934, 0.5042, 0.9522], ["N", 0.5297, 0.1433, 0.959], ["O", 0.0179, 0.7371, 0.8557], ["N", 0.8845, 0.387, 0.556], ["Mg", 0.922, 0.9806, 0.7036], ["N", 0.5805, 0.6436, 0.978], ["Mg", 0.6833, 0.3263, 0.5402], ["Mg", 0.8711, 0.3518, 0.843], ["O", 0.7254, 0.6156, 0.8246], ["N", 0.6884, 0.7064, 0.5914], ["O", 0.9334, 0.1206, 0.7443], ["N", 0.6317, 0.6164, 0.439], ["O", 0.3977, 0.6694, 0.7024], ["N", 0.7651, 0.0468, 0.6816], ["O", 0.8284, 0.1925, 0.6135], ["Mg", 0.7982, 0.0739, 0.7797], ["O", 0.9052, 0.713, 0.7776], ["O", 0.7759, 0.1652, 0.9087], ["O", 0.9191, 0.7661, 0.6639], ["O", 0.0218, 0.8832, 0.7367], ["O", 0.6923, 0.8592, 0.504], ["Mg", 0.2872, 0.663, 0.7461], ["O", 0.8421, 0.6467, 0.9069], ["Mg", 0.1065, 0.1499, 0.7026], ["O", 0.5004, 0.6273, 0.5191], ["Mg", 0.5466, 0.7662, 0.9378], ["O", 0.2066, 0.0867, 0.7456], ["O", 0.406, 0.4801, 0.4476], ["Mg", 0.0529, 0.3893, 0.9149], ["O", 0.0688, 0.2725, 0.5062], ["Mg", 0.0474, 0.106, 0.4931], ["N", 0.6591, 0.945, 0.7717], ["N", 0.2455, 0.7087, 0.4821], ["O", 0.9373, 0.5432, 0.7134], ["Mg", 0.8633, 0.6655, 0.8512], ["O", 0.1053, 0.511, 0.4659], ["N", 0.8863, 0.8591, 0.965], ["Mg", 0.4987, 0.861, 0.7893], ["Mg", 0.8695, 0.0308, 0.631], ["Mg", 0.0869, 0.0536, 0.8469], ["O", 0.5075, 0.7138, 0.8148], ["N", 0.9702, 0.0211, 0.8876], ["Mg", 0.951, 0.1731, 0.9161], ["Mg", 0.9728, 0.7175, 0.7211], ["Mg", 0.3682, 0.1175, 0.7136], ["Mg", 0.4823, 0.4023, 0.6549], ["Mg", 0.212, 0.0383, 0.6436], ["O", 0.1495, 0.6226, 0.7965], ["O", 0.6118, 0.0538, 0.4603], ["Mg", 0.2923, 0.8125, 0.6168], ["Mg", 0.2933, 0.4885, 0.5795], ["Mg", 0.5744, 0.2645, 0.7073], ["N", 0.4112, 0.9954, 0.8147], ["N", 0.0763, 0.1165, 0.9629], ["Mg", 0.4779, 0.3288, 0.4422], ["O", 0.3104, 0.8356, 0.7477], ["O", 0.1415, 0.6776, 0.7105], ["N", 0.8375, 0.9251, 0.5852], ["Mg", 0.3776, 0.147, 0.8436], ["O", 0.7359, 0.5922, 0.5124], ["O", 0.9891, 0.2718, 0.687], ["O", 0.2553, 0.1735, 0.6744], ["Mg", 0.9907, 0.2782, 0.7749], ["O", 0.3122, 0.5375, 0.8521], ["O", 0.6537, 0.9063, 0.9371], ["Mg", 0.2613, 0.5666, 0.45], ["O", 0.3078, 0.5506, 0.9564], ["Mg", 0.3726, 0.2441, 0.5216], ["O", 0.4953, 0.231, 0.8699], ["Mg", 0.6301, 0.7022, 0.4897], ["O", 0.2901, 0.7818, 0.8767], ["Mg", 0.442, 0.06, 0.5657], ["O", 0.5553, 0.4028, 0.8125], ["O", 0.9039, 0.9703, 0.8081], ["Mg", 0.0598, 0.7708, 0.7988], ["O", 0.4466, 0.4334, 0.9046], ["O", 0.2086, 0.3138, 0.9086], ["Mg", 0.0962, 0.6466, 0.5047], ["N", 0.4383, 0.881, 0.5458], ["N", 0.3981, 0.8137, 0.9681], ["O", 0.048, 0.5724, 0.6232], ["N", 0.1376, 0.8439, 0.5878], ["O", 0.5971, 0.365, 0.4834], ["Mg", 0.2613, 0.6946, 0.9764], ["Mg", 0.7946, 0.8462, 0.7932], ["O", 0.5543, 0.5485, 0.6619], ["Mg", 0.3781, 0.7424, 0.5184], ["O", 0.2037, 0.4395, 0.6754], ["Mg", 0.7136, 0.0474, 0.5642], ["Mg", 0.3887, 0.836, 0.695], ["Mg", 0.7367, 0.3338, 0.7772], ["N", 0.4849, 0.189, 0.7505], ["N", 0.7748, 0.1673, 0.519], ["O", 0.9357, 0.3128, 0.9514], ["Mg", 0.4161, 0.6709, 0.8618], ["N", 0.7537, 0.2012, 0.8164], ["Mg", 0.1478, 0.1881, 0.556], ["O", 0.3348, 0.0059, 0.6086], ["Mg", 0.5528, 0.828, 0.5881], ["Mg", 0.9028, 0.1986, 0.5606], ["Mg", 0.2868, 0.9261, 0.849], ["Mg", 0.4361, 0.6522, 0.648], ["Mg", 0.2155, 0.2302, 0.7777]]}, "definitions": "The barrier for holes is the channel's valence edge less the insulator's, and that for electrons is the insulator's conduction edge less the channel's. By our own rule, the glass's valence edge passes over one filled level for every 20 anions, which in oxides usually puts it 0.2 to 0.7 eV under the highest, and with nitrogen can put it further. Its conduction edge passes over up to as many empty levels that are spread over fewer than ten atoms.", "run_times": ["r²SCAN and HSE06 on the channel's crystal in our DFT code (8 atoms): 279 s on 16 vCPUs (AMD EPYC).", "melt, quench and vibrations of the glass with PET-MAD, 6 runs (140 atoms): 3,152 to 3,461 s each on 4 vCPUs (AMD EPYC).", "r²SCAN relaxation of the glass in our DFT code, 6 runs (140 atoms): 93 to 361 s each on 16 vCPUs (AMD EPYC).", "levels of the glass in our DFT code, once with HSE06 and twice with dielectric-dependent PBE0, 6 runs (140 atoms): 344 to 725 s each on 16 vCPUs (AMD EPYC, Intel Xeon).", "melt and quench of the insulator on the channel with PET-MAD, 10 runs (291 atoms): 701 to 1,598 s each on 16 vCPUs (AMD EPYC, Intel Xeon).", "r²SCAN relaxation of the stack in our DFT code, 10 runs (291 atoms): 402 to 1,300 s each on 16 vCPUs (Intel Xeon)."]}